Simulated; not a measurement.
{"formula": "Sr4Zr3O10", "space_group": "I4/mmm", "property": "effective masses", "method": {"name": "r²SCAN without spin–orbit coupling or phonons, as the bare bands' conductivity masses, averaged over each edge's carriers at 300 K", "program": "The DFT code and BoltzTraP2 26.3.1", "known_error": "In our tests against HSE06 with spin–orbit coupling, r²SCAN's mean masses were 8% off for the electrons of 12 semiconductors and 13% off for the holes of nine, which were mostly too light."}, "notes": ["A carrier's mass is the harmonic mean over directions.", "The distance to the next band is the least at one k-point, among the states within 0.1 eV of the edge.", "Coordinates of k are in the reciprocal axes of the conventional cell.", "The remaining notes are on the crystal's structure and ground state.", "The gap in r²SCAN is typically 20 to 30% too narrow, by our tests."], "caution": "The crystal's structure or ground state is in some doubt; see the notes after the results.", "structure": {"cell": {"a": 4.142, "c": 29.234}, "sites": [["Sr", "4e", 0, 0, 0.2958], ["Sr", "4e", 0, 0, 0.4302], ["Zr", "2a", 0, 0, 0], ["Zr", "4e", 0, 0, 0.1428], ["O", "4c", 0, 0.5, 0], ["O", "4e", 0, 0, 0.071], ["O", "4e", 0, 0, 0.2138], ["O", "8g", 0, 0.5, 0.1413]], "relaxed_in": "r²SCAN", "starting_structure": "a calculated one from the Alexandria database"}, "values": {"electron_mass_mₑ": 0.57, "electron_masses_by_direction_mₑ": {"in the ab plane": 0.38, "along c": 38}, "electron_density_of_states_mass_mₑ": 0.95, "effective_density_of_conduction_states_at_300_K_per_cm3": 2.3e+19, "conduction_bottom_at": "Γ", "distance_to_the_next_conduction_band_eV": 0.05, "hole_mass_mₑ": 2.4, "hole_masses_by_direction_mₑ": {"in the ab plane": 2.9, "along c": 1.8}, "hole_density_of_states_mass_mₑ": 3.4, "effective_density_of_valence_states_at_300_K_per_cm3": 1.6e+20, "valence_top_at": "zone-boundary point k = (0.5, 0.5, 0)", "distance_to_the_next_valence_band_eV": 0.0}, "ground_state": {"method": "r²SCAN", "program": "dft", "energy_above_hull_meV_per_atom": 40, "magnetic_order": "none"}, "notes_on_the_results": {"notes": ["The remaining notes are on the crystal's structure and ground state.", "Another structure of this formula, one from the Materials Project in space group Pbca, lies 35 meV per atom below the crystal."]}, "run_times": {"this_property": ["r²SCAN single point with band energies (17 atoms, 49 k-points, bands at 30 k-points): 14 s on 4 vCPUs (AMD EPYC).", "r²SCAN single point with band energies, 5 runs (17 atoms, 49 k-points): from 18 s (bands at 167 k-points) to 40 s (bands at 320 k-points) on 16 vCPUs (AMD EPYC), summing to 2.0 min.", "BoltzTraP2, band interpolation and Boltzmann transport (17 atoms, 12 bands, 502 irreducible k-points): 20 s on 4 vCPUs (Intel Xeon).", "Together these used 34 vCPU-minutes."]}}